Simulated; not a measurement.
{"formula": "C15H13N3", "space_group": "P2_1", "property": "electric field gradients and quadrupole couplings", "method": {"name": "r²SCAN+rVV10", "program": "dft", "known_error": "In our tests on 74 crystals, 83 quadrupole couplings of various elements lay typically 10% from the measured ones, and within 25% four times in five, though small ones can be far off."}, "notes": ["The gradients are for atoms at rest. Vzz is the tensor's principal value of largest size. A coupling is the size of eQVzz/h, for the isotope's tabulated quadrupole moment Q (Stone, IAEA, INDC(NDS)-0833, 2021). A site's number counts its element's sites in the structure's order.", "Our tests had no ²H, and no ¹⁴N in a molecule. Where water or a CH₃, NH₃ or NH₄ group turns, a measured coupling is an average, and can be far smaller.", "The remaining notes are on the crystal's structure and ground state.", "In a crystal of molecules, the gap in r²SCAN+rVV10 was typically 35 to 45% narrower than by G₀W₀ in our tests."], "caution": "Some of these results are doubtful; see the notes after them.", "values": {"sites": {"C1": {"Vzz_1e21_V_per_m2": 3.07, "asymmetry": 0.12}, "C2": {"Vzz_1e21_V_per_m2": 3.05, "asymmetry": 0.08}, "C3": {"Vzz_1e21_V_per_m2": 3.05, "asymmetry": 0.13}, "C4": {"Vzz_1e21_V_per_m2": 3.28, "asymmetry": 0.01}, "C5": {"Vzz_1e21_V_per_m2": 2.96, "asymmetry": 0.14}, "C6": {"Vzz_1e21_V_per_m2": 3.22, "asymmetry": 0.04}, "C7": {"Vzz_1e21_V_per_m2": 3.04, "asymmetry": 0.11}, "C8": {"Vzz_1e21_V_per_m2": 2.35, "asymmetry": 0.7}, "C9": {"Vzz_1e21_V_per_m2": 2.82, "asymmetry": 0.16}, "C10": {"Vzz_1e21_V_per_m2": 3.0, "asymmetry": 0.16}, "C11": {"Vzz_1e21_V_per_m2": 2.47, "asymmetry": 0.6}, "C12": {"Vzz_1e21_V_per_m2": 2.84, "asymmetry": 0.15}, "C13": {"Vzz_1e21_V_per_m2": 3.76, "asymmetry": 0.32}, "C14": {"Vzz_1e21_V_per_m2": -1.56, "asymmetry": 0.63}, "C15": {"Vzz_1e21_V_per_m2": -2.28, "asymmetry": 0.13}, "H1": {"Vzz_1e21_V_per_m2": 2.87, "asymmetry": 0.05, "isotope": "2H", "quadrupole_coupling_size_MHz": 0.198, "highest_NQR_line_MHz": 0.151}, "H2": {"Vzz_1e21_V_per_m2": 2.82, "asymmetry": 0.06, "isotope": "2H", "quadrupole_coupling_size_MHz": 0.195, "highest_NQR_line_MHz": 0.149}, "H3": {"Vzz_1e21_V_per_m2": 2.84, "asymmetry": 0.06, "isotope": "2H", "quadrupole_coupling_size_MHz": 0.197, "highest_NQR_line_MHz": 0.15}, "H4": {"Vzz_1e21_V_per_m2": 2.87, "asymmetry": 0.06, "isotope": "2H", "quadrupole_coupling_size_MHz": 0.198, "highest_NQR_line_MHz": 0.151}, "H5": {"Vzz_1e21_V_per_m2": 2.87, "asymmetry": 0.06, "isotope": "2H", "quadrupole_coupling_size_MHz": 0.198, "highest_NQR_line_MHz": 0.151}, "H6": {"Vzz_1e21_V_per_m2": 2.86, "asymmetry": 0.05, "isotope": "2H", "quadrupole_coupling_size_MHz": 0.198, "highest_NQR_line_MHz": 0.151}, "H7": {"Vzz_1e21_V_per_m2": 2.86, "asymmetry": 0.06, "isotope": "2H", "quadrupole_coupling_size_MHz": 0.197, "highest_NQR_line_MHz": 0.151}, "H8": {"Vzz_1e21_V_per_m2": 2.86, "asymmetry": 0.04, "isotope": "2H", "quadrupole_coupling_size_MHz": 0.198, "highest_NQR_line_MHz": 0.15}, "H9": {"Vzz_1e21_V_per_m2": 2.88, "asymmetry": 0.05, "isotope": "2H", "quadrupole_coupling_size_MHz": 0.199, "highest_NQR_line_MHz": 0.152}, "H10": {"Vzz_1e21_V_per_m2": 2.69, "asymmetry": 0.07, "isotope": "2H", "quadrupole_coupling_size_MHz": 0.186, "highest_NQR_line_MHz": 0.143}, "H11": {"Vzz_1e21_V_per_m2": 2.84, "asymmetry": 0.08, "isotope": "2H", "quadrupole_coupling_size_MHz": 0.196, "highest_NQR_line_MHz": 0.151}, "H12": {"Vzz_1e21_V_per_m2": 2.65, "asymmetry": 0.07, "isotope": "2H", "quadrupole_coupling_size_MHz": 0.183, "highest_NQR_line_MHz": 0.14}, "H13": {"Vzz_1e21_V_per_m2": 2.93, "asymmetry": 0.09, "isotope": "2H", "quadrupole_coupling_size_MHz": 0.202, "highest_NQR_line_MHz": 0.156}, "N1": {"Vzz_1e21_V_per_m2": -9.02, "asymmetry": 0.29, "Vzz_axis": "at 65° to its shortest bond (to N)", "isotope": "14N", "quadrupole_coupling_size_MHz": 4.46, "highest_NQR_line_MHz": 3.67}, "N2": {"Vzz_1e21_V_per_m2": -4.86, "asymmetry": 0.62, "Vzz_axis": "at 88° to its shortest bond (to C)", "isotope": "14N", "quadrupole_coupling_size_MHz": 2.4, "highest_NQR_line_MHz": 2.17}, "N3": {"Vzz_1e21_V_per_m2": -8.12, "asymmetry": 0.95, "Vzz_axis": "at 46° to its shortest bond (to N)", "isotope": "14N", "quadrupole_coupling_size_MHz": 4.01, "highest_NQR_line_MHz": 3.97}}}, "structure": {"cell": {"a": 7.809, "b": 5.607, "c": 13.466, "beta": 99.9}, "sites": [["C", "2a", 0.0251, 0, 0.323], ["C", "2a", 0.052, 0.9266, 0.589], ["C", "2a", 0.1141, 0.3869, 0.3905], ["C", "2a", 0.1528, 0.1733, 0.3466], ["C", "2a", 0.1408, 0.5393, 0.6562], ["C", "2a", 0.1537, 0.9604, 0.9808], ["C", "2a", 0.1668, 0.8062, 0.9014], ["C", "2a", 0.1802, 0.7526, 0.6121], ["C", "2a", 0.2332, 0.9041, 0.0784], ["C", "2a", 0.2605, 0.5948, 0.9205], ["C", "2a", 0.3285, 0.6927, 0.0978], ["C", "2a", 0.3416, 0.5389, 0.0176], ["C", "2a", 0.3602, 0.797, 0.5901], ["C", "2a", 0.4124, 0.631, 0.1998], ["C", "2a", 0.4879, 0.4184, 0.2366], ["H", "2a", 0.0558, 0.8341, 0.2885], ["H", "2a", 0.0819, 0.0919, 0.5538], ["H", "2a", 0.0795, 0.1241, 0.9671], ["H", "2a", 0.1036, 0.8491, 0.8253], ["H", "2a", 0.2139, 0.522, 0.4094], ["H", "2a", 0.2198, 1.0228, 0.1402], ["H", "2a", 0.2404, 0.4035, 0.6728], ["H", "2a", 0.2813, 0.138, 0.3303], ["H", "2a", 0.2705, 0.4722, 0.8595], ["H", "2a", 0.3569, 0.8834, 0.5172], ["H", "2a", 0.4162, 0.3753, 0.0309], ["H", "2a", 0.4325, 0.6302, 0.5911], ["H", "2a", 0.4957, 0.7478, 0.7973], ["N", "2a", 0.4272, 0.7868, 0.2785], ["N", "2a", 0.4574, 0.9583, 0.6645], ["N", "2a", 0.4941, 0.1821, 0.6395]], "relaxed_in": "r²SCAN+rVV10", "starting_structure": "a measured one from the Crystallography Open Database"}, "ground_state": {"method": "r²SCAN+rVV10", "program": "dft", "energy_above_hull_meV_per_atom": 213, "magnetic_order": "none"}, "notes_on_the_results": {"notes": ["By Löwdin's projections, N1's p orbital along the axis of Vzz holds 1.54 electrons, and the two across it 1.11 each on average; N2's p orbital along the axis of Vzz holds 1.42 electrons, and the two across it 1.14 each on average; N3's p orbital along the axis of Vzz holds 1.46 electrons, and the two across it 1.08 each on average. These counts move charge from anions to cations, so they compare only between sites with like neighbours, and to about 0.03 electron. In our tests such counts followed large changes of a gradient, but not always those of about 10%.", "Where the asymmetry is near 1, Vzz's sign and axis say little.", "The remaining notes are on the crystal's structure and ground state.", "Its volume ends 7% smaller than in the measured structure from which it began. The calculation leaves out thermal and zero-point expansion."]}, "run_times": {"this_property": ["r²SCAN+rVV10 single point with electric field gradients (62 atoms, 72 k-points): 52 s on 16 vCPUs (Intel Xeon).", "r²SCAN+rVV10 single point (62 atoms, 72 k-points): 53 s on 16 vCPUs (Intel Xeon).", "Together these used 28 vCPU-minutes."]}}